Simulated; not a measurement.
{"formula": "Rb2BaSn2Te4", "space_group": "C2/m", "property": "orbital make-up of the electronic states", "method": {"name": "r²SCAN+rVV10, with Löwdin's projections of the states", "program": "our DFT code", "known_error": "In our tests on 61 crystals, our DFT code and VASP agreed within 0.05 eV on a centre and 1 point on a share nine times in ten, but another choice of orbitals often changes a share by 10 to 60% of itself, and typically moves a centre by 0.1 eV, or by 0.3 for an early metal's d and 0.7 for a metal's p."}, "notes": ["Our DFT code projects the states on free atoms' orbitals, made orthogonal by Löwdin's method, and our own script averages over energy, so counts and shares are approximate.", "A shell's centre is the mean energy of the middle 80% of its filled states, over all its element's atoms, and its marks are the means around their 10% and 90% points. Its count includes its share of the bonds, so a formally empty shell has one too.", "Energies are from the valence-band top, and states are counted down to −17 eV. A shell may have gaps between its marks, so its centre is a mean and needn't be a level. Weight in a distant band can pull a mark far out, and the centre too.", "The shares of the highest filled and the lowest empty state are means over any states that are degenerate with them. Those within 0.3 eV can differ, since a flatter band nearby can outweigh that state.", "The rest of the states lies in shells that aren't named, such as most elements' outer s, or in no orbital, as between the atoms. Most metals' empty p shells aren't projected on, so their neighbours' counts and shares take in part of that weight.", "The empty d shell of Ba is projected on for the shares, and not for the counts.", "The d shell of Ba is wide enough to take in part of the neighbours' states, so its weight in the filled states can be too high.", "These states are calculated without spin–orbit coupling, which would split Ba 5p, Rb 4p, Sn 5p and Te 5p.", "The remaining notes are on the crystal's structure and ground state.", "Without spin–orbit coupling, a narrow gap in r²SCAN+rVV10 of a compound of Sb, Te, Hg or Tl can be too wide as well as too narrow."], "values": {"filled_shells": {"Rb 4p": {"electrons_per_atom": 6.0, "centre_eV": -11.69, "lower_mark_eV": -11.9, "upper_mark_eV": -11.4}, "Ba 5p": {"electrons_per_atom": 6.0, "centre_eV": -13.34, "lower_mark_eV": -13.5, "upper_mark_eV": -12.6}, "Sn 5s": {"electrons_per_atom": 1.7, "centre_eV": -6.45, "lower_mark_eV": -10.0, "upper_mark_eV": -1.0}, "Sn 5p": {"electrons_per_atom": 2.2, "centre_eV": null, "lower_mark_eV": null, "upper_mark_eV": -1.2}, "Te 5s": {"electrons_per_atom": 1.8, "centre_eV": -10.59, "lower_mark_eV": -11.5, "upper_mark_eV": -8.4}, "Te 5p": {"electrons_per_atom": 4.8, "centre_eV": -1.92, "lower_mark_eV": -3.8, "upper_mark_eV": -0.9}}, "shares_within_0.3_eV_of_the_valence_band_top_percent": {"Te 5p": 59, "Sn 5s": 24, "Sn 5p": 9, "Ba 5d": 3, "Te 5s": 1, "the rest": 4}, "shares_within_0.3_eV_of_the_conduction_band_bottom_percent": {"Sn 5p": 50, "Te 5p": 20, "Sn 5s": 11, "Te 5s": 7, "Ba 5d": 2, "the rest": 9}, "shares_of_the_highest_filled_state_percent": {"Te 5p": 62, "Sn 5s": 24, "Sn 5p": 10, "Ba 5d": 1, "the rest": 4}, "shares_of_the_lowest_empty_state_percent": {"Sn 5p": 53, "Te 5p": 14, "Sn 5s": 11, "Te 5s": 8, "Ba 5d": 3, "the rest": 11}}, "structure": {"cell": {"a": 19.092, "b": 4.497, "c": 9.388, "beta": 118.95}, "sites": [["Rb", "4i", 0.1145, 0, 0.542], ["Ba", "2a", 0, 0, 0], ["Sn", "4i", 0.295, 0, 0.9456], ["Te", "4i", 0.2016, 0, 0.2645], ["Te", "4i", 0.4512, 0, 0.2214]], "relaxed_in": "r²SCAN+rVV10", "starting_structure": "a calculated one from the Alexandria database"}, "ground_state": {"method": "r²SCAN+rVV10", "program": "our DFT code", "energy_above_hull_meV_per_atom": 14, "magnetic_order": "none"}, "notes_on_the_results": {"notes": ["Part of Sn 5p lies far down, among the s bands, which pull its lower mark down to −9.7 eV, and can pull its centre too, which comes out at −3.34 eV, so neither is given as a value.", "The highest energy at which Rb 4p holds most of the states is −11.55 eV, and the next band begins 0.10 eV above that. The highest energy at which Ba 5p holds most of the states is −13.15 eV, and the next band begins 1.15 eV above that."]}, "run_times": {"this_property": ["Our DFT code, r²SCAN+rVV10 single point with density of states, 2 runs (9 atoms, 196 k-points, 1,183-point k-mesh for the density of states): 31 to 72 s each on 16 vCPUs.", "Of these, the runs added for the analysis of the shells (methods run: r²SCAN+rVV10) used 19 vCPU-minutes.", "Of these, the runs added for the analysis of the band edges (methods run: r²SCAN+rVV10) used 8.3 vCPU-minutes.", "A calculation may also rest on runs that weren't added for it."]}}